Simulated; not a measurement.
{"material": "TiAl on AlGaN₂(10-10)", "family": "contacts to nitride semiconductors", "design": {"semiconductor": "AlGaN2", "face": "(10-10)", "contact": "TiAl"}, "name": "TiAl on AlGaN₂(10-10)", "semiconductor": "AlGaN2", "semiconductor_face": "(10-10)", "contact": "TiAl", "contact_structure": "L1₀", "contact_space_group": "P4/mmm", "spin": "none, so any magnetic order is left out", "terminating_element": null, "segregated_element": null, "method": "Periodic cells of alternating semiconductor and contact, each with two interfaces and its own orientation of the contact, which takes the strain. The learned potential PET-MAD chose each cell's endings and arrangement. Our DFT code then relaxed all but the semiconductor's middle in r²SCAN (PAW, 480 eV). A barrier joins r²SCAN's Fermi level to the bulk's HSE06 band edges through the electrostatic potential in that middle, with spin–orbit coupling in the valence edge. It is the named face's, and the interface energy is the mean of that face's and the opposite one's. The interface energy is against the bulk semiconductor and the strained contact, whose strain energy is the learned potential's, at the chemical potentials given, which are in the middle of any range that is left free, and against the pure element for any added atoms. That with no reservoir has each cell at the potentials that favour it least, of those that the two crystals allow with the difference between the two mixed elements held as given. A relaxation has settled once its forces are under 0.12 eV/Å and the next step promises under 0.03 eV, or once they are under 0.35 eV/Å and two steps have gained under 0.03 eV.", "check_against_measurements": {"summary": "This method failed its comparison with measurements on such contacts. Against published electron barriers of 13 contacts on GaN and AlN, it was 1.16 eV off (root mean square), though studies of n-type and p-type layers differ by more than that among themselves. Within one study, the difference between two contacts was 1.00 eV off, which is worse than the 0.42 eV of predicting none. AlGaN₂, BN, most compounds and interface energies are unchecked. That comparison came before the search was made to favour stoichiometric faces, and a rerun of most of its cases was still worse than predicting none. The calculated gaps of GaN and AlN are 3.15 and 5.61 eV, against a measured 3.43 (Liu et al., MRS Proceedings) and 6.02 (Physical Review B 82, 075208, 2010). So these values are this method's, and aren't known to be a real contact's.", "properties": {}}, "notes": ["this face is nonpolar, but the ordered crystal's two sides differ, so the barrier is one side's, and is rough, as the potential's slope in the semiconductor's middle is followed in a straight line to the face", "every interface is clean and at 0 K; the search lets the outer 3 to 4 Å of each crystal mix, which for a reactive metal can take up most or all of the contact, as that may be only 11 Å thick", "the search is short and can miss the lowest arrangement, and the barriers have no image lowering or band bending", "the k-mesh is shifted to leave out the zone's centre, so states at a band's very edge aren't sampled; a negative barrier means that the Fermi level lies in the band, and its size is rough", "VASP supplied the band edges' small steps from the k-mesh to the true extrema, and the spin–orbit shift", "the two mixed elements' chemical potentials differ as the energies of formation of AlN and GaN do, or as nearly as the contact allows", "in choosing the cells, any more or less N than a stoichiometric face has was priced at whichever end of the semiconductor's range of chemical potentials favours it least", "AlGaN₂ is an ordered crystal, which stands for the alloy with equal parts"], "caution": "Some of these results are doubtful; see the notes after them.", "electron_barrier_eV": 1.4, "hole_barrier_eV": 2.78, "hse06_band_gap_eV": 4.18, "interface_energy_J_per_m2": 1.07, "interface_energy_with_no_reservoir_J_per_m2": 1.07, "values_are": "means over the cells", "cells_without_a_result": 0, "barrier_standard_error_eV": 0.19, "barrier_standard_error_is": "from the 0.27 eV by which such a contact's cells usually scatter", "chemical_potentials_against_the_elements_eV": {"Al": -0.91, "Ga": 0.0, "N": -1.82, "Ti": 0.0}, "cells": [{"contact_face": "(100)", "contact_strains_percent": [6.7, -7.0], "area_angstrom2": 64.1, "formula": "Al59Ga34N69Ti30", "electron_barrier_eV": 1.32, "hole_barrier_eV": 2.86, "interface_energy_J_per_m2": 0.99, "rough_electron_barrier_at_the_opposite_face_eV": 1.29, "k_mesh": [4, 4, 1], "largest_force_eV_per_angstrom": 0.063, "relaxation_settled": true, "thickest_mixed_layer_angstrom": 2.0, "contact_atoms": 57, "contact_atoms_over_3.6_angstrom_from_the_semiconductors": 33, "structure_from_the_learned_potential": {"lattice_angstrom": [[3.145, 5.098, 0.0], [-9.436, 5.098, 0.0], [-2.952, 0.81, 37.721]], "species": ["Al", "Al", "Ti", "Ti", "Ti", "Al", "Al", "Ti", "Ga", "Al", "Al", "Ti", "Ti", "Al", "Ti", "N", "Ti", "N", "N", "Ti", "N", "Ga", "Ga", "Al", "N", "Al", "Al", "Al", "N", "N", "N", "N", "N", "N", "N", "Ga", "Ga", "Ga", "Ga", "Al", "N", "Al", "N", "Al", "N", "Al", "N", "Ga", "N", "Ga", "N", "Ga", "N", "Ga", "N", "Al", "N", "Al", "N", "Al", "N", "Al", "N", "Ga", "N", "Ga", "N", "Ga", "N", "Ga", "N", "Al", "N", "Al", "N", "Al", "N", "Al", "N", "Ga", "N", "Ga", "N", "Ga", "N", "Ga", "N", "Al", "N", "Al", "N", "Al", "N", "Al", "N", "Ga", "N", "Ga", "N", "Ga", "N", "Ga", "N", "Al", "N", "Al", "N", "Al", "N", "Al", "N", "Ga", "N", "Ga", "N", "Ga", "N", "Ga", "N", "Al", "Al", "Al", "Al", "N", "N", "N", "N", "Ga", "N", "N", "Ga", "N", "Ga", "N", "Ga", "Al", "Al", "Al", "N", "N", "Al", "N", "N", "N", "N", "Ga", "N", "N", "Ti", "Ga", "Ga", "Ti", "Ti", "Al", "N", "Al", "Al", "Al", "Ti", "Ti", "Al", "Ti", "Ti", "Ti", "Ti", "Al", "Al", "Al", "Al", "Al", "Al", "Al", "Ti", "Ti", "Ti", "Ti", "Al", "Al", "Al", "Al", "Ti", "Ti", "Ti", "Ti", "Al", "Al", "Al", "Al", "Ti", "Ti", "Ti", "Ti"], "cartesian_positions_angstrom": [[-8.842, 6.027, -14.163], [-0.132, 4.86, -14.123], [-2.49, 6.02, -14.14], [-6.432, 4.786, -14.109], [-1.836, 2.247, -14.095], [-4.104, 3.503, -14.129], [-4.86, 7.245, -13.968], [-7.218, 8.536, -13.973], [0.067, 2.882, -12.447], [-2.85, 7.95, -12.242], [1.845, 5.396, -12.15], [-5.132, 9.54, -11.989], [-3.339, 4.872, -11.666], [-6.048, 5.722, -11.631], [-0.674, 6.026, -11.634], [-1.767, 4.912, -10.546], [-7.683, 7.7, -10.577], [-7.665, 5.766, -10.514], [1.172, 5.882, -10.458], [-1.646, 2.723, -10.441], [-4.622, 5.654, -10.39], [-4.677, 7.635, -10.389], [-4.422, 2.904, -10.289], [1.509, 5.177, -8.714], [1.57, 3.252, -8.751], [-7.823, 5.122, -8.674], [-1.609, 5.02, -8.625], [-4.713, 5.162, -8.558], [-4.678, 8.329, -8.596], [-1.583, 3.124, -8.55], [-4.714, 3.293, -8.481], [-0.003, 0.567, -7.806], [-0.049, 5.644, -7.735], [-3.118, 5.695, -7.715], [-6.302, 5.73, -7.718], [-6.283, 7.688, -7.726], [0.039, 2.518, -7.725], [-3.132, 7.648, -7.674], [-3.174, 2.496, -7.641], [-3.141, 5.108, -5.88], [-3.142, 3.214, -5.886], [-0.004, 5.088, -5.89], [0.012, 3.194, -5.936], [-6.294, 5.119, -5.886], [-3.148, 8.323, -5.89], [-0.001, 0.017, -5.915], [-6.298, 8.323, -5.927], [-4.718, 2.55, -4.994], [-1.573, 5.681, -4.994], [-1.573, 2.55, -4.994], [1.573, 5.681, -4.994], [-4.718, 7.647, -4.994], [-4.718, 5.681, -4.994], [1.573, 2.55, -4.994], [-7.864, 5.681, -4.994], [-1.573, 5.109, -3.178], [-1.573, 3.217, -3.178], [1.573, 5.109, -3.178], [1.573, 3.217, -3.178], [-4.718, 5.109, -3.178], [-4.718, 3.217, -3.178], [-7.864, 5.109, -3.178], [-4.718, 8.314, -3.178], [-3.145, 2.55, -2.27], [0.0, 5.681, -2.27], [0.0, 2.55, -2.27], [0.0, 0.584, -2.27], [-3.145, 7.647, -2.27], [-3.145, 5.681, -2.27], [-6.291, 7.647, -2.27], [-6.291, 5.681, -2.27], [0.0, 5.109, -0.454], [0.0, 3.217, -0.454], [0.0, 0.012, -0.454], [-6.291, 8.314, -0.454], [-3.145, 5.109, -0.454], [-3.145, 3.217, -0.454], [-6.291, 5.109, -0.454], [-3.145, 8.314, -0.454], [-1.573, 2.55, 0.454], [1.573, 5.681, 0.454], [1.573, 2.55, 0.454], [-7.864, 5.681, 0.454], [-4.718, 2.55, 0.454], [-1.573, 5.681, 0.454], [-4.718, 7.647, 0.454], [-4.718, 5.681, 0.454], [1.573, 5.109, 2.27], [1.573, 3.217, 2.27], [-7.864, 5.109, 2.27], [-4.718, 8.314, 2.27], [-1.573, 5.109, 2.27], [-1.573, 3.217, 2.27], [-4.718, 5.109, 2.27], [-4.718, 3.217, 2.27], [0.0, 2.55, 3.178], [0.0, 0.584, 3.178], [-6.291, 7.647, 3.178], [-6.291, 5.681, 3.178], [-3.145, 2.55, 3.178], [0.0, 5.681, 3.178], [-3.145, 7.647, 3.178], [-3.145, 5.681, 3.178], [0.0, 0.012, 4.994], [-6.291, 8.314, 4.994], [-6.291, 5.109, 4.994], [-3.145, 8.314, 4.994], [0.0, 5.109, 4.994], [0.0, 3.217, 4.994], [-3.145, 5.109, 4.994], [-3.145, 3.217, 4.994], [1.57, 2.551, 5.883], [-7.863, 5.685, 5.905], [-4.718, 7.645, 5.88], [-4.715, 5.681, 5.916], [-1.573, 2.552, 5.892], [1.57, 5.686, 5.91], [-4.715, 2.552, 5.892], [-1.575, 5.686, 5.915], [-7.866, 5.105, 7.694], [1.566, 5.11, 7.705], [-4.707, 5.103, 7.712], [-1.571, 5.109, 7.711], [1.566, 3.216, 7.717], [-4.719, 8.309, 7.72], [-1.572, 3.218, 7.731], [-4.711, 3.212, 7.746], [-6.303, 7.634, 8.574], [-6.289, 5.675, 8.612], [0.0, 0.581, 8.612], [-3.149, 7.633, 8.583], [-0.008, 5.689, 8.638], [0.003, 2.543, 8.613], [-3.14, 5.681, 8.656], [-3.127, 2.551, 8.63], [-6.292, 10.214, 10.401], [-6.297, 5.133, 10.404], [-0.022, 5.094, 10.422], [-6.31, 8.311, 10.421], [-0.011, 3.208, 10.443], [-3.113, 5.142, 10.473], [-3.166, 8.324, 10.465], [-3.099, 3.258, 10.506], [-7.863, 5.712, 11.275], [1.566, 5.635, 11.275], [-4.694, 2.61, 11.297], [-4.736, 5.706, 11.336], [-1.548, 5.763, 11.378], [-4.772, 7.684, 11.388], [-1.523, 2.537, 11.441], [1.54, 2.644, 11.462], [-7.749, 5.63, 13.233], [1.488, 5.541, 13.243], [-4.89, 5.233, 13.262], [-4.703, 3.132, 13.274], [-1.352, 5.846, 13.328], [-6.167, 8.507, 13.724], [-0.059, 2.663, 13.731], [-2.777, 3.319, 13.734], [-3.451, 7.942, 13.788], [-3.135, 5.585, 15.411], [-4.703, 3.023, 15.576], [0.021, 0.48, 15.609], [-0.68, 4.461, 15.592], [-5.584, 6.681, 15.603], [1.6, 3.036, 15.731], [-2.273, 1.763, 15.73], [-7.124, 4.321, 15.79], [-5.892, 8.734, 17.636], [-5.114, 4.903, 17.628], [-1.132, 6.249, 17.624], [-0.363, 2.438, 17.63], [1.228, 4.993, 17.698], [-7.479, 6.197, 17.71], [-3.54, 7.407, 17.58], [-2.709, 3.739, 17.576], [1.598, 3.05, 19.638], [-7.066, 4.27, 19.605], [-3.124, 5.562, 19.609], [-2.327, 1.798, 19.652], [-0.76, 4.331, 19.643], [0.015, 0.492, 19.676], [-5.484, 6.835, 19.618], [-4.693, 3.023, 19.607], [-0.375, 2.416, 21.668], [-5.867, 8.764, 21.637], [-5.1, 4.92, 21.609], [-1.148, 6.216, 21.672], [-2.734, 3.694, 21.645], [1.195, 4.902, 21.647], [-7.442, 6.248, 21.576], [-3.514, 7.484, 21.558]]}, "structure_relaxed_in_r2scan": {"lattice_angstrom": [[3.145, 5.098, 0.0], [-9.436, 5.098, 0.0], [-2.95, 0.787, 37.737]], "species": ["Al", "Al", "Ti", "Ti", "Ti", "Al", "Al", "Ti", "Ga", "Al", "Al", "Ti", "Ti", "Al", "Ti", "N", "Ti", "N", "N", "Ti", "N", "Ga", "Ga", "Al", "N", "Al", "Al", "Al", "N", "N", "N", "N", "N", "N", "N", "Ga", "Ga", "Ga", "Ga", "Al", "N", "Al", "N", "Al", "N", "Al", "N", "Ga", "N", "Ga", "N", "Ga", "N", "Ga", "N", "Al", "N", "Al", "N", "Al", "N", "Al", "N", "Ga", "N", "Ga", "N", "Ga", "N", "Ga", "N", "Al", "N", "Al", "N", "Al", "N", "Al", "N", "Ga", "N", "Ga", "N", "Ga", "N", "Ga", "N", "Al", "N", "Al", "N", "Al", "N", "Al", "N", "Ga", "N", "Ga", "N", "Ga", "N", "Ga", "N", "Al", "N", "Al", "N", "Al", "N", "Al", "N", "Ga", "N", "Ga", "N", "Ga", "N", "Ga", "N", "Al", "Al", "Al", "Al", "N", "N", "N", "N", "Ga", "N", "N", "Ga", "N", "Ga", "N", "Ga", "Al", "Al", "Al", "N", "N", "Al", "N", "N", "N", "N", "Ga", "N", "N", "Ti", "Ga", "Ga", "Ti", "Ti", "Al", "N", "Al", "Al", "Al", "Ti", "Ti", "Al", "Ti", "Ti", "Ti", "Ti", "Al", "Al", "Al", "Al", "Al", "Al", "Al", "Ti", "Ti", "Ti", "Ti", "Al", "Al", "Al", "Al", "Ti", "Ti", "Ti", "Ti", "Al", "Al", "Al", "Al", "Ti", "Ti", "Ti", "Ti"], "cartesian_positions_angstrom": [[-8.828, 6.091, -14.125], [-0.124, 4.973, -14.104], [-2.52, 6.04, -14.168], [-6.443, 4.771, -14.079], [-1.852, 2.314, -14.088], [-4.128, 3.507, -14.112], [-4.89, 7.26, -13.976], [-7.217, 8.623, -13.994], [0.05, 2.981, -12.48], [-2.852, 7.935, -12.233], [1.89, 5.453, -12.135], [-5.112, 9.543, -11.986], [-3.344, 4.858, -11.659], [-6.031, 5.712, -11.604], [-0.634, 6.015, -11.548], [-1.786, 4.883, -10.52], [-7.708, 7.685, -10.584], [-7.666, 5.76, -10.494], [1.168, 5.921, -10.453], [-1.627, 2.786, -10.437], [-4.623, 5.662, -10.363], [-4.723, 7.647, -10.395], [-4.447, 2.899, -10.291], [1.514, 5.175, -8.729], [1.576, 3.254, -8.74], [-7.831, 5.114, -8.685], [-1.614, 5.035, -8.62], [-4.715, 5.167, -8.56], [-4.683, 8.325, -8.57], [-1.573, 3.148, -8.512], [-4.718, 3.299, -8.458], [-0.003, 0.572, -7.791], [-0.04, 5.655, -7.725], [-3.125, 5.705, -7.694], [-6.309, 5.73, -7.703], [-6.291, 7.685, -7.737], [0.045, 2.522, -7.738], [-3.138, 7.654, -7.675], [-3.165, 2.504, -7.656], [-3.142, 5.106, -5.891], [-3.142, 3.212, -5.868], [-0.003, 5.09, -5.907], [0.014, 3.194, -5.916], [-6.296, 5.117, -5.899], [-3.147, 8.322, -5.867], [-0.002, 0.016, -5.933], [-6.299, 8.319, -5.911], [-4.718, 2.55, -4.994], [-1.573, 5.681, -4.994], [-1.573, 2.55, -4.994], [1.573, 5.681, -4.994], [-4.718, 7.647, -4.994], [-4.718, 5.681, -4.994], [1.573, 2.55, -4.994], [-7.864, 5.681, -4.994], [-1.573, 5.109, -3.178], [-1.573, 3.217, -3.178], [1.573, 5.109, -3.178], [1.573, 3.217, -3.178], [-4.718, 5.109, -3.178], [-4.718, 3.217, -3.178], [-7.864, 5.109, -3.178], [-4.718, 8.314, -3.178], [-3.145, 2.55, -2.27], [0.0, 5.681, -2.27], [0.0, 2.55, -2.27], [0.0, 0.584, -2.27], [-3.145, 7.647, -2.27], [-3.145, 5.681, -2.27], [-6.291, 7.647, -2.27], [-6.291, 5.681, -2.27], [0.0, 5.109, -0.454], [0.0, 3.217, -0.454], [0.0, 0.012, -0.454], [-6.291, 8.314, -0.454], [-3.145, 5.109, -0.454], [-3.145, 3.217, -0.454], [-6.291, 5.109, -0.454], [-3.145, 8.314, -0.454], [-1.573, 2.55, 0.454], [1.573, 5.681, 0.454], [1.573, 2.55, 0.454], [-7.864, 5.681, 0.454], [-4.718, 2.55, 0.454], [-1.573, 5.681, 0.454], [-4.718, 7.647, 0.454], [-4.718, 5.681, 0.454], [1.573, 5.109, 2.27], [1.573, 3.217, 2.27], [-7.864, 5.109, 2.27], [-4.718, 8.314, 2.27], [-1.573, 5.109, 2.27], [-1.573, 3.217, 2.27], [-4.718, 5.109, 2.27], [-4.718, 3.217, 2.27], [0.0, 2.55, 3.178], [0.0, 0.584, 3.178], [-6.291, 7.647, 3.178], [-6.291, 5.681, 3.178], [-3.145, 2.55, 3.178], [0.0, 5.681, 3.178], [-3.145, 7.647, 3.178], [-3.145, 5.681, 3.178], [0.0, 0.012, 4.994], [-6.291, 8.314, 4.994], [-6.291, 5.109, 4.994], [-3.145, 8.314, 4.994], [0.0, 5.109, 4.994], [0.0, 3.217, 4.994], [-3.145, 5.109, 4.994], [-3.145, 3.217, 4.994], [1.571, 2.551, 5.9], [-7.863, 5.686, 5.892], [-4.719, 7.647, 5.898], [-4.716, 5.684, 5.898], [-1.572, 2.55, 5.905], [1.573, 5.686, 5.894], [-4.716, 2.552, 5.904], [-1.574, 5.687, 5.895], [-7.866, 5.109, 7.705], [1.574, 5.111, 7.71], [-4.714, 5.108, 7.714], [-1.57, 5.11, 7.709], [1.568, 3.215, 7.713], [-4.72, 8.31, 7.713], [-1.572, 3.217, 7.718], [-4.715, 3.214, 7.727], [-6.302, 7.644, 8.615], [-6.29, 5.682, 8.598], [0.002, 0.588, 8.602], [-3.149, 7.638, 8.609], [-0.0, 5.695, 8.598], [0.001, 2.546, 8.638], [-3.14, 5.685, 8.619], [-3.134, 2.556, 8.642], [-6.28, 10.233, 10.426], [-6.299, 5.133, 10.415], [-0.007, 5.11, 10.403], [-6.303, 8.341, 10.421], [-0.023, 3.227, 10.435], [-3.125, 5.129, 10.453], [-3.16, 8.323, 10.444], [-3.132, 3.244, 10.464], [-7.849, 5.75, 11.266], [1.565, 5.663, 11.266], [-4.702, 2.598, 11.363], [-4.728, 5.72, 11.29], [-1.548, 5.755, 11.299], [-4.741, 7.68, 11.397], [-1.561, 2.577, 11.468], [1.548, 2.706, 11.498], [-7.781, 5.677, 13.219], [1.534, 5.514, 13.221], [-4.86, 5.271, 13.216], [-4.716, 3.286, 13.242], [-1.338, 5.397, 13.171], [-6.145, 8.538, 13.743], [-0.065, 2.742, 13.732], [-2.824, 3.211, 13.817], [-3.426, 7.964, 13.786], [-3.116, 5.58, 15.374], [-4.722, 3.022, 15.651], [0.0, 0.565, 15.583], [-0.636, 4.51, 15.615], [-5.598, 6.663, 15.572], [1.61, 3.069, 15.726], [-2.299, 1.768, 15.847], [-7.157, 4.329, 15.806], [-5.894, 8.745, 17.63], [-5.141, 4.918, 17.639], [-1.13, 6.266, 17.677], [-0.37, 2.47, 17.67], [1.228, 5.003, 17.74], [-7.493, 6.219, 17.696], [-3.562, 7.382, 17.593], [-2.712, 3.797, 17.607], [1.575, 3.053, 19.672], [-7.076, 4.277, 19.602], [-3.14, 5.583, 19.648], [-2.323, 1.83, 19.689], [-0.772, 4.366, 19.7], [0.014, 0.512, 19.699], [-5.51, 6.835, 19.625], [-4.687, 3.054, 19.614], [-0.389, 2.429, 21.722], [-5.888, 8.752, 21.654], [-5.11, 4.943, 21.604], [-1.137, 6.273, 21.7], [-2.734, 3.746, 21.7], [1.189, 4.923, 21.68], [-7.466, 6.217, 21.612], [-3.523, 7.506, 21.568]]}}, {"contact_face": "(100)", "contact_strains_percent": [5.6, -6.0], "area_angstrom2": 64.1, "formula": "Al58Ga36N69Ti29", "electron_barrier_eV": 1.48, "hole_barrier_eV": 2.7, "interface_energy_J_per_m2": 1.16, "rough_electron_barrier_at_the_opposite_face_eV": 1.49, "k_mesh": [4, 4, 1], "largest_force_eV_per_angstrom": 0.061, "relaxation_settled": true, "thickest_mixed_layer_angstrom": 2.4, "contact_atoms": 55, "contact_atoms_over_3.6_angstrom_from_the_semiconductors": 33, "structure_from_the_learned_potential": {"lattice_angstrom": [[3.145, 5.098, 0.0], [-9.436, 5.098, 0.0], [-0.893, -1.722, 38.016]], "species": ["Al", "Ti", "Al", "Ti", "Al", "Ti", "Al", "Ti", "Ti", "Al", "Al", "Ti", "Ti", "Ti", "Ti", "Ga", "Ga", "Ga", "N", "N", "Ga", "N", "N", "N", "Al", "Al", "N", "N", "N", "Al", "Al", "N", "N", "N", "Ga", "N", "Ga", "Ga", "Ga", "Al", "N", "Al", "N", "Al", "N", "Al", "N", "Ga", "N", "Ga", "N", "Ga", "N", "Ga", "N", "Al", "N", "Al", "N", "Al", "N", "Al", "N", "Ga", "N", "Ga", "N", "Ga", "N", "Ga", "N", "Al", "N", "Al", "N", "Al", "N", "Al", "N", "Ga", "N", "Ga", "N", "Ga", "N", "Ga", "N", "Al", "N", "Al", "N", "Al", "N", "Al", "N", "Ga", "N", "Ga", "N", "Ga", "N", "Ga", "N", "Al", "N", "Al", "N", "Al", "N", "Al", "N", "Ga", "N", "Ga", "N", "Ga", "N", "Ga", "N", "Al", "Al", "Al", "Al", "N", "N", "N", "N", "Ga", "N", "N", "Ga", "N", "Ga", "N", "Ga", "Al", "Al", "Al", "N", "N", "Al", "N", "N", "N", "N", "N", "N", "Ti", "Ga", "Ga", "Ga", "Ti", "Al", "Al", "Ti", "Ga", "Al", "N", "Al", "Ti", "Ti", "Al", "Ti", "Al", "Ti", "Al", "Ti", "Al", "Ti", "Al", "Ti", "Al", "Ti", "Al", "Ti", "Al", "Ti", "Al", "Ti", "Al", "Ti", "Al", "Ti", "Al", "Ti", "Al", "Ti", "Al", "Ti", "Al", "Ti", "Al"], "cartesian_positions_angstrom": [[-4.75, 8.404, -14.558], [2.42, 4.707, -14.304], [0.067, 5.857, -14.248], [-2.426, 6.963, -14.264], [-3.961, 4.555, -14.226], [-6.259, 5.923, -14.189], [0.825, 2.053, -14.144], [-1.448, 3.415, -14.045], [-6.184, 3.456, -12.574], [-3.521, 2.715, -12.468], [-6.287, 8.079, -12.446], [0.044, 0.509, -11.581], [-3.132, 5.485, -11.57], [0.069, 5.095, -11.527], [-6.272, 5.668, -11.294], [-1.52, 2.692, -10.646], [1.419, 2.753, -10.505], [-4.538, 7.805, -10.493], [1.596, 5.702, -10.464], [-1.515, 5.576, -10.45], [-1.762, 7.694, -10.421], [-4.613, 5.72, -10.332], [-7.949, 5.79, -10.331], [-1.593, 3.176, -8.72], [-1.567, 5.066, -8.612], [1.583, 5.134, -8.608], [-4.709, 8.332, -8.634], [1.57, 3.243, -8.641], [-4.723, 3.198, -8.617], [-4.695, 5.094, -8.557], [-7.877, 5.122, -8.554], [-0.003, 5.664, -7.726], [-6.283, 5.686, -7.706], [-3.122, 5.668, -7.7], [-6.292, 7.649, -7.741], [-0.011, 0.597, -7.695], [-3.138, 2.521, -7.739], [-0.012, 2.556, -7.739], [-3.153, 7.631, -7.693], [-3.139, 5.096, -5.877], [-3.143, 3.202, -5.929], [0.001, 5.105, -5.888], [-0.006, 3.213, -5.926], [-6.29, 5.111, -5.876], [-3.146, 8.316, -5.905], [-0.004, 0.008, -5.877], [-6.291, 8.309, -5.924], [-4.718, 2.55, -4.994], [-1.573, 5.681, -4.994], [-1.573, 2.55, -4.994], [1.573, 5.681, -4.994], [-4.718, 7.647, -4.994], [-4.718, 5.681, -4.994], [1.573, 2.55, -4.994], [-7.864, 5.681, -4.994], [-1.573, 5.109, -3.178], [-1.573, 3.217, -3.178], [1.573, 5.109, -3.178], [1.573, 3.217, -3.178], [-4.718, 5.109, -3.178], [-4.718, 3.217, -3.178], [-7.864, 5.109, -3.178], [-4.718, 8.314, -3.178], [-3.145, 2.55, -2.27], [0.0, 5.681, -2.27], [0.0, 2.55, -2.27], [0.0, 0.584, -2.27], [-3.145, 7.647, -2.27], [-3.145, 5.681, -2.27], [-6.291, 7.647, -2.27], [-6.291, 5.681, -2.27], [0.0, 5.109, -0.454], [0.0, 3.217, -0.454], [0.0, 0.012, -0.454], [-6.291, 8.314, -0.454], [-3.145, 5.109, -0.454], [-3.145, 3.217, -0.454], [-6.291, 5.109, -0.454], [-3.145, 8.314, -0.454], [-1.573, 2.55, 0.454], [1.573, 5.681, 0.454], [1.573, 2.55, 0.454], [-7.864, 5.681, 0.454], [-4.718, 2.55, 0.454], [-1.573, 5.681, 0.454], [-4.718, 7.647, 0.454], [-4.718, 5.681, 0.454], [1.573, 5.109, 2.27], [1.573, 3.217, 2.27], [-7.864, 5.109, 2.27], [-4.718, 8.314, 2.27], [-1.573, 5.109, 2.27], [-1.573, 3.217, 2.27], [-4.718, 5.109, 2.27], [-4.718, 3.217, 2.27], [0.0, 2.55, 3.178], [0.0, 0.584, 3.178], [-6.291, 7.647, 3.178], [-6.291, 5.681, 3.178], [-3.145, 2.55, 3.178], [0.0, 5.681, 3.178], [-3.145, 7.647, 3.178], [-3.145, 5.681, 3.178], [0.0, 0.012, 4.994], [-6.291, 8.314, 4.994], [-6.291, 5.109, 4.994], [-3.145, 8.314, 4.994], [0.0, 5.109, 4.994], [0.0, 3.217, 4.994], [-3.145, 5.109, 4.994], [-3.145, 3.217, 4.994], [1.57, 2.553, 5.882], [-7.863, 5.688, 5.901], [-4.717, 7.645, 5.878], [-4.717, 5.682, 5.91], [-1.576, 2.554, 5.897], [1.572, 5.688, 5.908], [-4.714, 2.55, 5.892], [-1.575, 5.683, 5.913], [-7.859, 5.105, 7.691], [-4.709, 5.1, 7.708], [1.568, 5.115, 7.707], [-1.575, 5.106, 7.714], [-4.712, 8.311, 7.71], [1.567, 3.221, 7.715], [-4.71, 3.21, 7.738], [-1.584, 3.213, 7.742], [-6.295, 7.642, 8.564], [-6.289, 5.687, 8.609], [0.011, 0.586, 8.611], [-3.142, 7.631, 8.589], [-0.007, 5.685, 8.631], [0.001, 2.55, 8.61], [-3.148, 5.672, 8.646], [-3.148, 2.546, 8.656], [-6.28, 10.221, 10.395], [-6.272, 5.149, 10.402], [-0.028, 5.111, 10.419], [-6.289, 8.314, 10.415], [-3.154, 8.351, 10.423], [-3.125, 5.122, 10.462], [0.002, 3.212, 10.446], [-3.15, 3.229, 10.549], [1.576, 5.656, 11.264], [-4.72, 5.79, 11.306], [-7.841, 5.683, 11.316], [-1.575, 5.732, 11.336], [-4.723, 7.736, 11.376], [1.562, 2.616, 11.429], [-1.536, 2.573, 11.432], [-1.614, 7.713, 11.467], [1.607, 5.362, 13.206], [-1.543, 5.499, 13.243], [-4.8, 5.439, 13.285], [-7.77, 5.659, 13.306], [-3.126, 7.949, 13.702], [-0.19, 2.612, 13.758], [0.09, 6.265, 13.783], [-6.001, 8.298, 13.803], [-3.046, 3.145, 13.871], [-3.214, 5.498, 15.625], [-0.037, 0.349, 15.68], [-2.463, 1.559, 15.766], [-5.632, 6.618, 15.795], [-7.164, 4.151, 15.828], [-0.929, 4.102, 15.793], [1.54, 2.908, 15.822], [-4.832, 2.901, 15.923], [1.086, 4.808, 17.764], [-0.489, 2.259, 17.756], [-2.847, 3.54, 17.783], [-1.293, 6.041, 17.756], [-3.643, 7.318, 17.804], [-5.201, 4.806, 17.777], [-7.579, 6.068, 17.808], [-5.996, 8.614, 17.766], [-2.456, 1.608, 19.759], [-0.885, 4.156, 19.783], [-3.24, 5.413, 19.778], [-4.818, 2.859, 19.765], [-7.191, 4.136, 19.749], [-5.605, 6.702, 19.784], [1.474, 2.902, 19.765], [-0.104, 0.348, 19.758], [-2.861, 3.474, 21.784], [-1.258, 6.065, 21.825], [-3.618, 7.326, 21.759], [-5.243, 4.729, 21.719], [-7.598, 6.054, 21.715], [-5.979, 8.671, 21.742], [1.103, 4.861, 21.762], [-0.496, 2.25, 21.812]]}, "structure_relaxed_in_r2scan": {"lattice_angstrom": [[3.145, 5.098, 0.0], [-9.436, 5.098, 0.0], [-0.853, -1.639, 37.953]], "species": ["Al", "Ti", "Al", "Ti", "Al", "Ti", "Al", "Ti", "Ti", "Al", "Al", "Ti", "Ti", "Ti", "Ti", "Ga", "Ga", "Ga", "N", "N", "Ga", "N", "N", "N", "Al", "Al", "N", "N", "N", "Al", "Al", "N", "N", "N", "Ga", "N", "Ga", "Ga", "Ga", "Al", "N", "Al", "N", "Al", "N", "Al", "N", "Ga", "N", "Ga", "N", "Ga", "N", "Ga", "N", "Al", "N", "Al", "N", "Al", "N", "Al", "N", "Ga", "N", "Ga", "N", "Ga", "N", "Ga", "N", "Al", "N", "Al", "N", "Al", "N", "Al", "N", "Ga", "N", "Ga", "N", "Ga", "N", "Ga", "N", "Al", "N", "Al", "N", "Al", "N", "Al", "N", "Ga", "N", "Ga", "N", "Ga", "N", "Ga", "N", "Al", "N", "Al", "N", "Al", "N", "Al", "N", "Ga", "N", "Ga", "N", "Ga", "N", "Ga", "N", "Al", "Al", "Al", "Al", "N", "N", "N", "N", "Ga", "N", "N", "Ga", "N", "Ga", "N", "Ga", "Al", "Al", "Al", "N", "N", "Al", "N", "N", "N", "N", "N", "N", "Ti", "Ga", "Ga", "Ga", "Ti", "Al", "Al", "Ti", "Ga", "Al", "N", "Al", "Ti", "Ti", "Al", "Ti", "Al", "Ti", "Al", "Ti", "Al", "Ti", "Al", "Ti", "Al", "Ti", "Al", "Ti", "Al", "Ti", "Al", "Ti", "Al", "Ti", "Al", "Ti", "Al", "Ti", "Al", "Ti", "Al", "Ti", "Al", "Ti", "Al"], "cartesian_positions_angstrom": [[-4.759, 8.356, -14.592], [2.434, 4.693, -14.312], [0.045, 5.762, -14.272], [-2.438, 6.841, -14.283], [-4.0, 4.474, -14.219], [-6.269, 5.907, -14.172], [0.812, 2.026, -14.191], [-1.492, 3.365, -14.048], [-6.254, 3.45, -12.591], [-3.59, 2.634, -12.481], [-6.314, 8.075, -12.44], [0.066, 0.457, -11.538], [-3.102, 5.413, -11.563], [0.052, 5.165, -11.503], [-6.258, 5.674, -11.269], [-1.534, 2.722, -10.705], [1.421, 2.788, -10.507], [-4.545, 7.837, -10.489], [1.623, 5.72, -10.449], [-1.531, 5.617, -10.419], [-1.795, 7.734, -10.441], [-4.584, 5.739, -10.325], [-7.928, 5.814, -10.299], [-1.586, 3.185, -8.721], [-1.569, 5.073, -8.615], [1.586, 5.148, -8.616], [-4.709, 8.343, -8.609], [1.573, 3.262, -8.618], [-4.729, 3.209, -8.61], [-4.69, 5.103, -8.568], [-7.874, 5.132, -8.55], [-0.002, 5.677, -7.719], [-6.277, 5.698, -7.695], [-3.121, 5.678, -7.686], [-6.293, 7.659, -7.743], [-0.008, 0.611, -7.683], [-3.136, 2.532, -7.762], [-0.012, 2.568, -7.751], [-3.152, 7.639, -7.697], [-3.139, 5.095, -5.888], [-3.142, 3.2, -5.921], [0.001, 5.108, -5.903], [-0.006, 3.214, -5.913], [-6.289, 5.113, -5.889], [-3.145, 8.315, -5.89], [-0.005, 0.011, -5.889], [-6.29, 8.31, -5.906], [-4.718, 2.55, -4.994], [-1.573, 5.681, -4.994], [-1.573, 2.55, -4.994], [1.573, 5.681, -4.994], [-4.718, 7.647, -4.994], [-4.718, 5.681, -4.994], [1.573, 2.55, -4.994], [-7.864, 5.681, -4.994], [-1.573, 5.109, -3.178], [-1.573, 3.217, -3.178], [1.573, 5.109, -3.178], [1.573, 3.217, -3.178], [-4.718, 5.109, -3.178], [-4.718, 3.217, -3.178], [-7.864, 5.109, -3.178], [-4.718, 8.314, -3.178], [-3.145, 2.55, -2.27], [0.0, 5.681, -2.27], [0.0, 2.55, -2.27], [0.0, 0.584, -2.27], [-3.145, 7.647, -2.27], [-3.145, 5.681, -2.27], [-6.291, 7.647, -2.27], [-6.291, 5.681, -2.27], [0.0, 5.109, -0.454], [0.0, 3.217, -0.454], [0.0, 0.012, -0.454], [-6.291, 8.314, -0.454], [-3.145, 5.109, -0.454], [-3.145, 3.217, -0.454], [-6.291, 5.109, -0.454], [-3.145, 8.314, -0.454], [-1.573, 2.55, 0.454], [1.573, 5.681, 0.454], [1.573, 2.55, 0.454], [-7.864, 5.681, 0.454], [-4.718, 2.55, 0.454], [-1.573, 5.681, 0.454], [-4.718, 7.647, 0.454], [-4.718, 5.681, 0.454], [1.573, 5.109, 2.27], [1.573, 3.217, 2.27], [-7.864, 5.109, 2.27], [-4.718, 8.314, 2.27], [-1.573, 5.109, 2.27], [-1.573, 3.217, 2.27], [-4.718, 5.109, 2.27], [-4.718, 3.217, 2.27], [0.0, 2.55, 3.178], [0.0, 0.584, 3.178], [-6.291, 7.647, 3.178], [-6.291, 5.681, 3.178], [-3.145, 2.55, 3.178], [0.0, 5.681, 3.178], [-3.145, 7.647, 3.178], [-3.145, 5.681, 3.178], [0.0, 0.012, 4.994], [-6.291, 8.314, 4.994], [-6.291, 5.109, 4.994], [-3.145, 8.314, 4.994], [0.0, 5.109, 4.994], [0.0, 3.217, 4.994], [-3.145, 5.109, 4.994], [-3.145, 3.217, 4.994], [1.57, 2.551, 5.9], [-7.862, 5.686, 5.893], [-4.718, 7.644, 5.894], [-4.718, 5.681, 5.899], [-1.576, 2.55, 5.911], [1.572, 5.685, 5.9], [-4.715, 2.55, 5.908], [-1.576, 5.684, 5.899], [-7.865, 5.107, 7.706], [-4.72, 5.103, 7.715], [1.569, 5.112, 7.722], [-1.581, 5.105, 7.716], [-4.718, 8.309, 7.706], [1.562, 3.216, 7.715], [-4.717, 3.208, 7.733], [-1.589, 3.209, 7.733], [-6.298, 7.642, 8.596], [-6.292, 5.686, 8.604], [0.009, 0.582, 8.609], [-3.151, 7.637, 8.618], [-0.014, 5.688, 8.608], [-0.007, 2.54, 8.633], [-3.155, 5.676, 8.627], [-3.153, 2.544, 8.672], [-6.261, 10.233, 10.441], [-6.302, 5.152, 10.43], [-0.036, 5.109, 10.419], [-6.293, 8.321, 10.411], [-3.168, 8.354, 10.421], [-3.141, 5.114, 10.456], [-0.033, 3.217, 10.434], [-3.166, 3.218, 10.523], [1.564, 5.649, 11.237], [-4.725, 5.786, 11.303], [-7.837, 5.709, 11.329], [-1.591, 5.72, 11.302], [-4.752, 7.713, 11.388], [1.53, 2.648, 11.453], [-1.554, 2.553, 11.462], [-1.636, 7.707, 11.468], [1.554, 5.344, 13.203], [-1.626, 5.491, 13.204], [-4.75, 5.418, 13.295], [-7.617, 6.007, 13.374], [-3.045, 7.919, 13.701], [-0.261, 2.537, 13.803], [0.015, 6.217, 13.757], [-5.873, 8.448, 13.784], [-3.034, 3.117, 13.865], [-3.22, 5.498, 15.586], [-0.01, 0.427, 15.601], [-2.476, 1.517, 15.714], [-5.587, 6.698, 15.713], [-7.091, 4.218, 15.722], [-0.919, 4.12, 15.728], [1.596, 3.017, 15.715], [-4.819, 2.883, 15.904], [1.136, 4.832, 17.707], [-0.462, 2.284, 17.675], [-2.868, 3.513, 17.728], [-1.3, 6.018, 17.697], [-3.614, 7.362, 17.755], [-5.18, 4.844, 17.708], [-7.531, 6.136, 17.711], [-5.944, 8.668, 17.674], [-2.45, 1.601, 19.676], [-0.873, 4.151, 19.711], [-3.238, 5.408, 19.721], [-4.817, 2.865, 19.695], [-7.154, 4.198, 19.685], [-5.573, 6.743, 19.724], [1.519, 2.943, 19.681], [-0.063, 0.393, 19.687], [-2.874, 3.436, 21.689], [-1.254, 6.05, 21.78], [-3.58, 7.358, 21.697], [-5.221, 4.75, 21.653], [-7.566, 6.112, 21.645], [-5.936, 8.721, 21.672], [1.134, 4.882, 21.69], [-0.476, 2.27, 21.745]]}}], "notes_on_the_results": {"notes": ["in all of its cells the two crystals have mixed, so the interface isn't abrupt: the barrier there is that of the mixed layer found, and not of the contact's own crystal and face, and the interface energy includes the heat of that reaction, as far as this thin cell and short search let it go"]}, "run_times": ["structure search with the learned potential PET-MAD, 2 runs (192 atoms): 608 to 1,283 s each on 16 vCPUs (AMD EPYC, Intel Xeon).", "r²SCAN relaxation in our DFT code, 2 runs (192 atoms): 308 to 325 s each on 16 vCPUs (AMD EPYC, Intel Xeon).", "r²SCAN single point in our DFT code (192 atoms): 1,066 s on 16 vCPUs (AMD EPYC).", "r²SCAN single point in our DFT code (192 atoms): 161 s on 16 vCPUs (AMD EPYC)."]}